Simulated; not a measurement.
{"formula": "ScGa", "space_group": "P4/mmm", "property": "electric field gradients and quadrupole couplings", "method": {"name": "r²SCAN", "program": "dft", "known_error": "In our tests on 74 crystals, none a known magnet or with a U, 83 quadrupole couplings lay typically 10% from the measured ones, but small ones can be far off, and in four salts with nearly degenerate d orbitals Fe's Mössbauer splittings were mostly 1.6 to 3 times too large."}, "notes": ["The gradients are for atoms at rest. Vzz is the tensor's principal value of largest size. A coupling is the size of eQVzz/h, for the isotope's tabulated quadrupole moment Q (Stone, IAEA, INDC(NDS)-0833, 2021).", "The gradients are those of the magnetic state, whose order, uneven filling of the orbitals or slight distortion can give a site a gradient or an asymmetry that the structure's symmetry forbids. Where it makes a site's atoms differ, the largest is given. An NQR line leaves out the hyperfine field of that order, which would split it."], "caution": "Some of these results are doubtful; see the notes after them.", "structure": {"cell": {"a": 3.082, "c": 3.913}, "sites": [["Sc", "1a", 0, 0, 0], ["Ga", "1d", 0.5, 0.5, 0.5]], "relaxed_in": "r²SCAN", "starting_structure": "a guess, made by putting other elements into another crystal's structure, and relaxing or resizing it with learned potentials"}, "values": {"sites": {"Sc": {"Vzz_1e21_V_per_m2": 0.42, "asymmetry": 0.0, "isotope": "45Sc", "quadrupole_coupling_size_MHz": 2.22, "highest_NQR_line_MHz": 0.476}, "Ga": {"Vzz_1e21_V_per_m2": -7.35, "asymmetry": 0.0, "Vzz_axis": "along c", "isotope": "69Ga", "quadrupole_coupling_size_MHz": 30.4, "highest_NQR_line_MHz": 15.2}}}, "ground_state": {"method": "r²SCAN", "program": "dft", "energy_above_hull_meV_per_atom": 48, "magnetic_order": "antiferromagnetic"}, "notes_on_the_results": {"notes": ["By Löwdin's projections, Ga's p orbital along the axis of Vzz holds 0.98 electrons, and the two across it 0.77 each on average. These counts move charge from anions to cations, so they compare only between sites with like neighbours, and to about 0.03 electron. In our tests such counts followed large changes of a gradient, but not always those of about 10%.", "At Sc, a coarser mesh of k-points may change the gradient by up to a quarter, or by 0.04 × 10²¹ V/m² where it is small.", "The remaining notes are on the crystal's structure and ground state.", "The crystal lies 48 meV per atom above another structure of this formula, a measured one (COD 2310243) in space group Cmcm.", "DFT often gives a metal weak moments that the real one lacks, so this one's may not be real."]}, "run_times": {"this_property": ["r²SCAN single point with electric field gradients, 2 runs (4 atoms, spin-polarised): 15 s (5,054 k-points) and 50 s (12,960 k-points) on 16 vCPUs (Intel Xeon).", "r²SCAN single point (4 atoms, 2,700 k-points, spin-polarised): 57 s on 4 vCPUs (Intel Xeon).", "Together these used 21 vCPU-minutes."]}}